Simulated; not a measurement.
{"formula": "CuMgNiF6", "space_group": "P4_2nm", "property": "orbital make-up of the electronic states", "method": {"name": "r²SCAN+U (U = 3 eV on Cu and 2.4 eV on Ni), with Löwdin's projections of the states", "program": "our DFT code", "known_error": "In our tests on eleven compounds of Cr to Ni, VASP's U, which acts on other orbitals than our DFT code's, gave the d states 1 to 9 points more of the valence edge, in one made the lowest empty state another band's, and moved the d states' centre up by up to 0.4 eV and the anion's p down by up to 0.6 in the five where those were compared, while another choice of orbitals often changes a share by 10 to 60% of itself."}, "notes": ["Our DFT code projects the states on free atoms' orbitals, made orthogonal by Löwdin's method, and our own script averages over energy, so counts and shares are approximate.", "A shell's centre is the mean energy of the middle 80% of its filled states, over all its element's atoms, and its marks are the means around their 10% and 90% points. Its count includes its share of the bonds, so a formally empty shell has one too.", "What a shell has below the lowest energy that is counted, as in the 2s bands of N, O and F, is left out, so its count can be short.", "Energies are from the valence-band top, and states are counted down to −12 eV. A shell may have gaps between its marks, so its centre is a mean and needn't be a level. Weight in a distant band can pull a mark far out, and the centre too.", "The U lowers the filled states of the shell that it acts on and raises the empty ones, so these figures depend on its size.", "The shares of the highest filled and the lowest empty state are means over any states that are degenerate with them. Those within 0.3 eV can differ, since a flatter band nearby can outweigh that state.", "The rest of the states lies in shells that aren't named, such as most elements' outer s, or in no orbital, as between the atoms. Most metals' empty p shells aren't projected on, so their neighbours' counts and shares take in part of that weight.", "The remaining notes are on the crystal's structure and ground state.", "In our tests on five chlorides and bromides, the gap in r²SCAN with a U was up to 1.5 eV too narrow. We have tested no fluoride, whose gap may be several eV too narrow.", "r²SCAN+U can choose the wrong magnetic order, or give one to a crystal that really has none.", "Where Cu is beyond divalent, the gap and the moments can be false: r²SCAN with a U gave both to LaCuO₃, whose films are paramagnetic metals (Wang et al., arXiv:2504.07369, 2025)."], "caution": "The crystal's structure or ground state is in some doubt; see the notes after the results.", "values": {"filled_shells": {"Cu 3d": {"electrons_per_atom": 9.1, "centre_eV": -3.09, "lower_mark_eV": -5.4, "upper_mark_eV": -0.9}, "Ni 3d": {"electrons_per_atom": 8.1, "centre_eV": -1.82, "lower_mark_eV": -4.9, "upper_mark_eV": -0.5}, "F 2p": {"electrons_per_atom": 5.8, "centre_eV": -3.32, "lower_mark_eV": -5.2, "upper_mark_eV": -1.4}}, "shares_within_0.3_eV_of_the_valence_band_top_percent": {"Cu 3d": 44, "F 2p": 43, "Ni 3d": 11, "the rest": 2}, "shares_within_0.3_eV_of_the_conduction_band_bottom_percent": {"Cu 3d": 82, "F 2p": 15, "the rest": 3}, "shares_of_the_highest_filled_state_percent": {"F 2p": 47, "Cu 3d": 37, "Ni 3d": 14, "the rest": 2}, "shares_of_the_lowest_empty_state_percent": {"Cu 3d": 84, "F 2p": 12, "the rest": 4}}, "structure": {"cell": {"a": 4.597, "c": 9.406}, "sites": [["Cu", "2a", 0, 0, 0], ["Mg", "2a", 0, 0, 0.3324], ["Ni", "2a", 0, 0, 0.6676], ["F", "4c", 0.2023, 0.2023, 0.4979], ["F", "4c", 0.198, 0.198, 0.1717], ["F", "4c", 0.2006, 0.2006, 0.8297]], "relaxed_in": "r²SCAN+U (U = 3 eV on Cu and 2.4 eV on Ni)", "starting_structure": "a calculated one from the Alexandria database"}, "ground_state": {"method": "r²SCAN+U", "program": "our DFT code", "energy_above_hull_meV_per_atom": 16, "magnetic_order": "antiferromagnetic", "kind_of_order_is_decided_in_this_method": false}, "notes_on_the_results": {"notes": ["The remaining notes are on the crystal's structure and ground state.", "The magnetic order is undecided, since the lowest states are too close to rank with confidence.", "The electrons with a U may settle in several states, and this is the lowest that a search found in this cell."]}, "run_times": {"this_property": ["Our DFT code, r²SCAN+U single point with density of states (18 atoms, 108 k-points, 864-point k-mesh for the density of states, spin-polarised): 85 s on 16 vCPUs (AMD EPYC)."]}}